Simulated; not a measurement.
{"formula": "C17H10AgF5N4O2", "space_group": "P-1", "property": "point defect", "of": {"defect": "F vacancy", "site_is_one_of": [["F", "2i", 0.0109, 0.7606, 0.173], ["F", "2i", 0.1768, 0.9978, 0.0734], ["F", "2i", 0.3426, 0.8285, 0.0251], ["F", "2i", 0.3918, 0.665, 0.1962], ["F", "2i", 0.4409, 0.0831, 0.8937]]}, "method": {"name": "r²SCAN+rVV10 supercell at one k-point, searched from several starting structures in PBEsol, corrected for its size, and set against HSE06's band edges", "program": "VASP 6.6.1, with our DFT code for the band edges and the permittivity, and pydefect 0.10.1 for the correction", "known_error": "Seven anion vacancies' levels were 0.6 eV from measured ones on average; formation energies were 0.5 eV off for Schottky and Frenkel pairs, nearly all in halides, and a like calculation of neutral oxygen vacancies was 0.8 eV off."}, "notes": ["Only the nearest neighbours are listed, so longer bonds may be left out.", "The remaining notes are on the crystal's structure and ground state.", "r²SCAN+rVV10 puts Cu's and Ag's filled d levels too high, so such a compound's gap is typically 0.6 to 1.1 eV too narrow, and can close."], "caution": "Some of these results are doubtful; see the notes after them.", "values": {"stable_charges": null, "transition_levels": null, "formation_energy_with_fermi_level_at_valence_band_top_eV": null, "formation_energy_with_fermi_level_in_mid_gap_eV": null}, "structure": {"cell": {"a": 5.419, "b": 10.325, "c": 14.999, "alpha": 73.44, "beta": 87.53, "gamma": 83.77}, "sites": [["Ag", "2i", 0.1696, 0.0417, 0.3881], ["C", "2i", 0.0252, 0.3615, 0.0094], ["C", "2i", 0.0862, 0.3774, 0.5635], ["C", "2i", 0.1164, 0.5436, 0.4143], ["C", "2i", 0.1485, 0.586, 0.9347], ["C", "2i", 0.1706, 0.446, 0.9452], ["C", "2i", 0.1985, 0.6913, 0.6297], ["C", "2i", 0.2061, 0.4204, 0.4769], ["C", "2i", 0.2249, 0.811, 0.8236], ["C", "2i", 0.2452, 0.7846, 0.1863], ["C", "2i", 0.2658, 0.8386, 0.2726], ["C", "2i", 0.3011, 0.6755, 0.8659], ["C", "2i", 0.3329, 0.884, 0.0961], ["C", "2i", 0.3813, 0.8855, 0.7575], ["C", "2i", 0.4024, 0.6062, 0.6146], ["C", "2i", 0.4236, 0.3395, 0.4525], ["C", "2i", 0.4633, 0.3718, 0.1621], ["C", "2i", 0.4715, 0.2004, 0.498], ["O", "2i", 0.08, 0.9152, 0.2852], ["O", "2i", 0.4632, 0.8029, 0.3149], ["N", "2i", 0.1585, 0.8212, 0.5805], ["N", "2i", 0.3246, 0.8751, 0.516], ["N", "2i", 0.3231, 0.298, 0.2274], ["N", "2i", 0.4028, 0.1686, 0.2685], ["H", "2i", 0.044, 0.2542, 0.0147], ["H", "2i", 0.0468, 0.8599, 0.8379], ["H", "2i", 0.0566, 0.6565, 0.6818], ["H", "2i", 0.157, 0.2856, 0.6151], ["H", "2i", 0.2029, 0.5757, 0.3463], ["H", "2i", 0.298, 0.4028, 0.9012], ["H", "2i", 0.3311, 0.9921, 0.7233], ["H", "2i", 0.3444, 0.1475, 0.5498], ["H", "2i", 0.3818, 0.4746, 0.1303], ["H", "2i", 0.4188, 0.4997, 0.6534], ["F", "2i", 0.0109, 0.7606, 0.173], ["F", "2i", 0.1768, 0.9978, 0.0734], ["F", "2i", 0.3426, 0.8285, 0.0251], ["F", "2i", 0.3918, 0.665, 0.1962], ["F", "2i", 0.4409, 0.0831, 0.8937]], "relaxed_in": "r²SCAN+rVV10", "starting_structure": "a measured one from the Crystallography Open Database"}, "ground_state": {"method": "r²SCAN+rVV10", "program": "our DFT code", "energy_above_hull_meV_per_atom": 345, "magnetic_order": "none"}, "notes_on_the_results": {"notes": ["Charges from +3 to −1 were calculated, in a supercell of 156 atoms whose images lie 10.8 Å apart. There, at one mean-value k-point, away from Γ, VASP relaxed 13 defect structures with PBEsol, and then, with r²SCAN+rVV10, the best at each charge that the defect held. A relaxation stops, often at its first step in the second functional, once it is predicted to gain under 4 meV more in the first or 8 meV in the second, and that gain is counted. One that runs out of steps may have up to 50 meV left. The size correction (after Kumagai and Oba) uses a static permittivity of 3.1 to 4.7 by axis. Of the five sites that F has, only three were calculated.", "The band edges are HSE06's, by our DFT code, 2.8 eV apart. Aligned by the mean electrostatic potential, HSE06's valence-band top lies 0.79 eV below r²SCAN+rVV10's, and its conduction-band bottom 0.37 eV above r²SCAN+rVV10's, whose gap is 1.66 eV with the supercell's settings. Unless it is said below, a deep level stays put while those edges move, so its depth changes by that edge's shift.", "The defect's levels aren't settled, since at a charge of +2 a run didn't finish or didn't settle.", "The study goes on without counting those runs of the defect, so none of the numbers below is settled. That leaves no calculated state at a charge of +2, though one there may be stable. It may lie far lower, so any formation energy below may be far too high, and any charge beyond those that were calculated is a guess. As the Fermi level rises through the gap, the defect's charge goes from +1 to 0, then −1. (+1/0) lies 0.07 eV above the valence-band top and 2.75 eV below the conduction-band bottom. (0/−1) lies 2.61 eV above the valence-band top and 0.21 eV below the conduction-band bottom.", "At a charge of +1, one F atom nearby moves 1.4 Å, to lie between two empty sites, and then has 1 C at 1.32 Å, while one other F atom moves 0.7 Å. At a charge of 0, with one unpaired electron and 58% of the atoms' spin on one C, one F atom nearby moves 1.2 Å, and then has 1 C at 1.36 Å, while 3 other F atoms move 0.6 to 1.1 Å. At a charge of −1, one F atom nearby moves 1.0 Å, to lie between two empty sites, and then has 1 C at 1.38 Å, while 7 other F atoms move 0.5 to 0.8 Å.", "Formation energy, not settled: 1.49 eV with the Fermi level in mid-gap (1.42 eV at the valence-band top and 1.28 eV at the conduction-band bottom), with a chemical potential, counted from the element at 0 K, of −2.61 eV for F, in equilibrium with solid NH₄(HF)₃F from the Materials Project and solid NH₄HF₂ from the Materials Project. By these energies the crystal can't form from F₂, H₂, N₂ and O₂ at 1000 K and 1 bar (−1.09 eV for F, −0.71 eV for H, −1.03 eV for N and −1.10 eV for O), so, of the growths that its competing phases allow, the one that needs the least of those gases is taken, whether or not it is the best. These energies put the crystal 342 meV per atom above its competing phases of other formulas, so it is taken as level with them, which narrows the chemical potentials' range or fixes them.", "At a charge of −1 the defect can capture a hole from the valence-band top, which frees 2.61 eV. Its luminescence isn't settled, since its levels aren't, so these numbers are only for information. The atoms then move, by 5.8 amu^½ Å in mass-weighted distance, and give 0.77 eV to phonons, so the emission peaks at 1.84 eV. Of that relaxation, 0.12 eV is the correction for the cell's size, mostly for the ions' polarisation beyond it. The motion and its forces are only those within the cell. By the forces that set off that motion, the phonons' mean energy is 116 meV, and so the Huang–Rhys factor is 6.6. That makes the band 0.70 eV wide at half its height in the cold, and 0.71 eV at 300 K. The two states' parabolas cross 1.1 eV up, which is the classical barrier to capture without light. Any error in HSE06's gap passes into these energies.", "At a charge of +2 at least one starting structure didn't settle, or rearranged the whole cell, and is left out. It didn't settle on every site, so a lower one may have been missed. (+1/0) lies inside r²SCAN+rVV10's own valence band, and is in the gap only if it really stays put while that edge moves to HSE06's.", "The remaining notes are on the crystal's structure and ground state.", "Its volume ends 7% smaller than in the measured structure from which it began. The calculation leaves out thermal and zero-point expansion."]}, "run_times": {"this_property": ["Our DFT code, r²SCAN single point, 2 runs (78 atoms): 12 s (18 k-points) and 31 s (60 k-points) on 16 vCPUs (AMD EPYC).", "Our DFT code, r²SCAN single point with band energies, 3 runs (78 atoms): from 19 s (30 k-points, bands at 4 k-points) to 37 s (18 k-points, bands at 57 k-points) on 16 vCPUs, summing to 84 s.", "Our DFT code, HSE06 single point (78 atoms, 8 k-points): 3.4 min on 32 vCPUs (Intel Xeon).", "Our DFT code, r²SCAN DFPT Γ-point phonons, permittivity and Born charges with their ground state (78 atoms, 24 k-points, further k-points of its own for the field's response): 9.3 min on 16 vCPUs (AMD EPYC).", "pydefect, finite-size charge corrections, 10 runs: 2 to 4 s each on 4 vCPUs, summing to 27 s.", "Its runs, timed or not, include those on the perfect crystal, and any on an element, but not those behind its hull of competing phases."]}}